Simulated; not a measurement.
{"material": "amorphous InGaZnO₄", "defect": "Pb in place of Ga", "method": "These results are calculated by density functional theory, in the hybrid HSE06 unless a key names another functional. The film is modelled by 6 periodic cells, with no surface, which were chosen from 8 for a low energy and a wide gap. First the learned potential PET-MAD-S 1.6 quenched them from the melt at about 60 K/ps, with springs to keep hot anions from pairing. r²SCAN then aged each by keeping whichever of over 100 local disturbances lowered it, and r²SCAN+rVV10 relaxed it to zero stress. Plain r²SCAN then relaxed its atoms once more. Each site is a random Ga atom of a cell. The film only relaxes about the defect, and isn't melted or annealed with it, so an impurity that was there during growth may be bonded otherwise. Our plane-wave PAW DFT code relaxed each charge at fixed volume and spin, first in r²SCAN (500 eV) from distorted starts and from the neighbouring charges' structures, and then in HSE06 (450 eV) from the best of those, at the k-point (¼, ¼, ¼), with Γ too for the band edges. Spin–orbit coupling and zero-point motion are left out. Charged cells have Kumagai and Oba's correction, and vertical levels that of Gake et al., both in our own code, with the film's dielectric constants from perturbation theory in r²SCAN, at Γ in one to three of its cells.", "known_error": "In our tests, mostly on vacancies, H and main-group guests in oxides and nitrides, a site's thermodynamic level in HSE06 moved by 0.05 eV in VASP at the same structures (root mean square), by 0.2 in a cell four times as large, and by 0.2 with 60% more starts, which moved a mean of six sites by 0.1. Most hardly moved, and a few by 1 eV or more. Those starts moved HSE06's vertical levels by 0.4 eV, and formation energies in both HSE06 and r²SCAN by 0.2, apart from two sites in Si₃N₄. Where we compared them, HSE06's gaps of such cells lay from about 1.5 eV under measured ones (SiO₂ and AlN) to about 1 over (Nb₂O₅), so whether a level near an edge is in a real film's gap isn't settled.", "check_against_measurements": "In HSE06, eleven vertical levels in amorphous oxides were 0.9 eV from measured absorption, photoemission and detrapping energies (root mean square), which misses our bar of 0.6, though an absorption also has the attraction that these leave out. The error in a change was 1.2 eV, against 2.1 for predicting none. HSE06's thermodynamic levels in two silicate glasses failed against redox potentials in melts: under 80% of pairs were in order, and changes were worse than predicting none. A melt compensates each charge and these cells don't, and the errors follow the defect's charge, by about 1 eV for each unit.", "definitions": "A level is the Fermi level at which two relaxed charges are equal in energy, whatever barrier lies between them. A vertical level keeps the atoms of its first charge, and has no attraction between electron and hole. Each method's edges are its own highest filled and lowest empty levels of the same cell with nothing added. They can be tail states, and they and the film's own traps can lie on the miscoordinated atoms that a fast quench leaves. U is the level at which a charge gains an electron less that at which it loses one. It is given only at sites where every carrier is on or beside the defect, and the spin on the Pb changes in both steps with no bond between anions made or broken, so its mean needn't be the difference of the mean levels. A carrier counts as spread if under about half of it lies in a sphere of 15 atoms' volume. So small a cell can't hold a shallow, hydrogen-like state. A state with no unpaired electron is spin-restricted. Each method has its own state of each charge, which is the lowest that it found, except that one with a spread carrier has to be 0.7 eV lower to count, and one with a carrier trapped elsewhere 0.5 eV. Charges that weren't tried can be lower, as the film itself can trap further carriers. A bond is any contact within 0.45 Å of the covalent radii's sum that no third atom bridges at over 80°. Formation energies have the Fermi level at the method's own valence edge, and exchange atoms with fcc Pb and α-Ga. They leave out what the glass itself gained, where undoing the defect shows a gain. If the Pb held all the change, its formal valence would be the charge plus 3. An atom's spin or share is that in its Voronoi cell.", "charges_tried": ["+1", "0", "−1"], "site": "4 of 6", "place_angstrom": [1.55, 4.39, 7.52], "bonds_of_the_Ga_that_was_there_in_r2scan": "O at 1.83, O at 1.83, O at 1.84, O at 1.90 Å", "the_host_cells_atoms_by_number_of_bonds_in_r2scan": {"Ga": {"4": 9, "5": 5, "6": 1}, "In": {"5": 5, "6": 10}, "O": {"3": 24, "4": 36}, "Zn": {"4": 11, "5": 4}}, "structure_before_relaxing_made_from_the_r2scan_host": {"lattice_angstrom": [[10.903, -0.011, -0.027], [-0.012, 10.698, -0.102], [-0.027, -0.1, 10.955]], "positions_angstrom": {"Ga1": [5.69, 5.49, 4.15], "Ga2": [9.83, 1.01, 4.79], "Ga3": [9.52, 4.23, 11.1], "Ga4": [4.11, -0.54, 3.29], "Ga5": [3.78, 9.61, 0.17], "Ga6": [2.34, 6.7, 9.95], "Ga7": [9.78, 8.36, 5.24], "Ga8": [8.16, 7.44, -0.08], "Ga9": [10.02, 4.22, 5.88], "Ga10": [1.46, 1.82, 6.13], "Ga11": [-0.01, 6.71, 0.47], "Ga12": [7.14, 2.9, 5.71], "Ga13": [5.01, 8.21, 5.47], "Ga14": [5.27, 1.11, 8.09], "In15": [8.59, 1.51, 8.51], "In16": [2.72, 9.09, 8.07], "In17": [6.26, 4.55, 12.26], "In18": [7.21, 10.22, 10.59], "In19": [3.75, 6.66, 1.92], "In20": [1.58, 0.93, 1.96], "In21": [7.14, 10.53, 5.3], "In22": [9.68, 1.56, 0.81], "In23": [7.26, 4.57, 8.95], "In24": [11.16, 9.44, 10.3], "In25": [0.88, 8.36, 2.6], "In26": [9.12, 5.59, 3.28], "In27": [4.13, 5.8, 7.1], "In28": [4.2, 4.17, -1.23], "In29": [3.87, 2.98, 3.33], "O30": [9.85, 7.59, 10.16], "O31": [3.21, 2.49, 10.66], "O32": [10.76, 5.06, 7.33], "O33": [8.02, 0.63, 1.49], "O34": [9.54, 3.87, 1.92], "O35": [7.96, 1.67, 4.49], "O36": [6.08, 3.6, 10.45], "O37": [9.01, 0.54, 6.68], "O38": [3.69, 0.23, 8.37], "O39": [5.23, 7.38, 3.78], "O40": [9.3, 10.7, 9.89], "O41": [10.69, 9.85, 1.39], "O42": [1.63, 2.57, 7.81], "O43": [3.7, 7.79, 6.78], "O44": [4.45, 4.93, 2.85], "O45": [3.91, 9.66, 4.97], "O46": [2.21, 10.51, 0.02], "O47": [7.72, 8.63, 1.25], "O48": [5.56, 3.63, 4.93], "O49": [2.52, 4.99, 6.0], "O50": [9.61, 8.48, 7.1], "O51": [2.04, 9.99, 3.12], "O52": [8.32, 4.37, 5.25], "O53": [5.74, 2.71, 2.07], "O54": [2.07, 6.73, 3.03], "O55": [0.3, 5.04, -0.19], "O56": [-0.04, 4.95, 4.36], "O57": [3.71, 8.11, 9.82], "O58": [3.05, 5.4, 11.16], "O59": [10.59, 1.43, 3.07], "O60": [8.25, 6.23, 7.98], "O61": [0.65, 8.06, 4.85], "O62": [8.11, 5.48, 10.88], "O63": [6.79, 0.59, 8.94], "O64": [1.24, 7.59, 8.7], "O65": [5.65, 6.68, 0.85], "O66": [0.68, 2.01, 0.3], "O67": [3.73, 1.06, 2.41], "O68": [1.96, 3.17, 2.44], "O69": [5.79, 6.15, 5.9], "O70": [6.55, 8.85, 6.33], "O71": [7.79, 3.18, 7.49], "O72": [5.41, 5.67, 8.77], "O73": [10.7, 2.55, 5.58], "O74": [2.7, 5.26, 8.66], "O75": [1.02, 10.36, 8.58], "O76": [4.71, 2.93, 8.02], "O77": [8.9, 2.84, 10.13], "O78": [7.13, 5.43, 2.98], "O79": [0.73, 0.15, 5.84], "O80": [7.06, 8.27, 9.62], "O81": [9.15, 9.87, 4.26], "O82": [2.93, 2.13, 5.09], "O83": [6.08, 10.27, 3.39], "O84": [8.66, 7.05, 4.75], "O85": [10.09, 7.01, 2.05], "O86": [5.94, 1.32, 6.31], "O87": [4.17, 8.82, 1.79], "O88": [1.47, 7.77, 0.44], "O89": [5.23, 10.69, 0.02], "Zn90": [7.69, 8.19, 7.76], "Zn91": [10.29, 6.86, 8.16], "Zn92": [1.55, 6.1, 4.72], "Zn93": [0.2, 3.35, 3.21], "Zn94": [1.78, 3.77, 0.58], "Zn95": [10.51, 10.23, 7.29], "Zn96": [5.43, 7.18, 9.97], "Zn97": [4.33, 2.7, 6.2], "Zn98": [8.96, 9.74, 2.29], "Zn99": [1.98, 9.57, 5.04], "Zn100": [7.74, 6.07, 6.13], "Zn101": [6.83, 1.35, 2.84], "Zn102": [2.18, 1.23, 9.48], "Zn103": [4.72, 1.74, 0.7], "Zn104": [6.16, 8.3, 2.34], "Pb105": [1.55, 4.39, 7.52]}}, "gap_in_hse06_ev": 2.78, "gap_in_r2scan_ev": 1.63, "levels": [{"charges": "+1/0", "above_valence_edge_in_hse06_ev": 1.92, "below_conduction_edge_in_hse06_ev": 0.87, "above_valence_edge_in_r2scan_ev": 0.85}, {"charges": "0/−1", "above_valence_edge_in_hse06_ev": 1.47, "below_conduction_edge_in_hse06_ev": 1.32, "above_valence_edge_in_r2scan_ev": 0.68}, {"charges": "+1/−1", "above_valence_edge_in_hse06_ev": 1.69, "below_conduction_edge_in_hse06_ev": 1.09, "above_valence_edge_in_r2scan_ev": 0.77}], "vertical_levels": [{"from_charge": "+1", "to_charge": "0", "above_valence_edge_in_hse06_ev": 3.06, "below_conduction_edge_in_hse06_ev": -0.28, "notes_on_hse06": ["Here it lies within the conduction band."]}, {"from_charge": "0", "to_charge": "+1", "above_valence_edge_in_hse06_ev": 0.18, "below_conduction_edge_in_hse06_ev": 2.6}, {"from_charge": "0", "to_charge": "−1", "above_valence_edge_in_hse06_ev": 2.39, "below_conduction_edge_in_hse06_ev": 0.4}, {"from_charge": "−1", "to_charge": "0", "above_valence_edge_in_hse06_ev": 0.59, "below_conduction_edge_in_hse06_ev": 2.19}], "u_by_charge_in_hse06_ev": {"0": -0.45}, "states_in_hse06": [{"charge": "+1", "unpaired_electrons": 0, "lowest_of_the_charges_tried_at_fermi_levels": "below 1.69 eV", "formation_energy_in_r2scan_ev": 2.67, "correction_included_in_hse06_ev": 0.3, "bonds_of_the_added_Pb": "O at 1.97, O at 2.05, O at 2.10, O at 2.18, O at 2.54 Å", "other_minima": [{"uncorrected_energy_over_this_in_hse06_ev": 0.26, "unpaired_electrons": 0}], "unpaired_electrons_tried_in_either_method": [0], "starts": {"HSE06": 2, "r²SCAN": 16}, "largest_force_ev_per_angstrom": 0.041, "relaxed_positions_of_atoms_that_moved_over_0.15_angstrom": {"Ga2": [9.42, 0.86, 4.91], "Ga3": [9.38, 4.15, 11.23], "Ga4": [4.15, -0.59, 3.15], "Ga5": [3.87, 9.61, 0.03], "Ga9": [10.26, 4.19, 5.93], "Ga10": [1.42, 1.54, 5.59], "Ga13": [5.09, 8.05, 5.43], "In15": [8.39, 1.58, 8.4], "In16": [2.58, 9.18, 7.96], "In20": [1.59, 0.55, 2.09], "In21": [6.4, 10.57, 5.08], "In22": [9.94, 1.41, 0.16], "In23": [7.16, 4.74, 8.95], "In24": [11.3, 9.15, 10.4], "In25": [0.85, 8.16, 2.77], "In27": [3.87, 5.91, 7.06], "O31": [3.2, 2.55, 10.82], "O32": [10.52, 5.17, 7.5], "O33": [8.32, 0.71, 1.34], "O34": [9.42, 3.86, 2.03], "O35": [7.77, 1.61, 4.51], "O37": [9.38, 0.85, 6.74], "O38": [3.74, 0.1, 8.63], "O40": [9.21, 10.66, 9.63], "O41": [10.82, 9.8, 1.47], "O42": [0.71, 2.16, 9.47], "O43": [3.49, 7.9, 6.55], "O45": [4.29, 9.71, 4.87], "O49": [3.02, 4.74, 5.69], "O51": [2.18, 9.75, 3.23], "O52": [8.49, 4.22, 5.38], "O54": [2.27, 6.77, 3.17], "O55": [0.24, 4.87, -0.16], "O56": [0.02, 4.74, 4.35], "O59": [11.0, 1.48, 4.18], "O60": [8.09, 6.35, 7.99], "O61": [0.51, 8.21, 4.82], "O66": [0.55, 2.11, 1.31], "O68": [2.06, 3.7, 2.77], "O71": [7.48, 3.25, 7.56], "O72": [5.19, 5.7, 8.68], "O73": [11.46, 2.89, 6.55], "O74": [2.51, 5.15, 8.63], "O75": [0.98, 10.25, 8.84], "O76": [4.25, 2.8, 8.07], "O79": [1.44, -0.13, 6.39], "O82": [3.07, 1.95, 5.0], "O83": [6.11, 10.34, 3.04], "O85": [10.15, 6.87, 2.09], "O88": [1.45, 7.62, 0.48], "Zn91": [10.23, 7.02, 8.15], "Zn92": [1.95, 5.2, 4.17], "Zn93": [0.14, 3.15, 3.02], "Zn94": [1.94, 3.8, 0.85], "Zn95": [10.64, 10.3, 7.4], "Zn97": [4.03, 3.1, 6.21], "Zn99": [2.22, 9.21, 5.12], "Zn101": [7.05, 1.4, 2.61], "Zn102": [2.33, 1.07, 9.67], "Pb105": [0.85, 3.87, 8.51]}}, {"charge": "0", "unpaired_electrons": 1, "carriers": "on or beside the defect", "formation_energy_in_r2scan_ev": 3.52, "bonds_of_the_added_Pb": "O at 2.12, O at 2.13, O at 2.20, O at 2.48 Å", "atoms_with_most_spin": [{"atom": "O42", "spin": 0.27, "from_the_added_atom_angstrom": 2.1, "bonds": "Ga at 1.88, Zn at 2.02, Pb at 2.13 Å"}, {"atom": "Pb105", "spin": 0.27}, {"atom": "O32", "spin": 0.16, "from_the_added_atom_angstrom": 2.1, "bonds": "Ga at 1.84, Zn at 2.00, Pb at 2.12 Å"}], "unpaired_electrons_tried_in_either_method": [1], "starts": {"HSE06": 1, "r²SCAN": 22}, "largest_force_ev_per_angstrom": 0.021, "relaxed_positions_of_atoms_that_moved_over_0.15_angstrom": {"Ga2": [9.88, 1.01, 4.96], "Ga8": [7.88, 7.37, 0.01], "Ga11": [-0.19, 6.74, 0.46], "In15": [8.47, 1.54, 8.4], "In19": [3.99, 6.71, 1.95], "In20": [1.48, 0.69, 2.05], "In22": [9.84, 1.32, 0.41], "In24": [11.22, 9.25, 10.25], "In25": [0.98, 8.02, 2.79], "In27": [3.9, 5.81, 7.08], "In29": [3.99, 2.91, 3.43], "O30": [9.67, 7.61, 10.21], "O32": [10.66, 5.23, 7.28], "O33": [8.12, 0.72, 1.35], "O38": [3.81, 0.07, 8.4], "O40": [9.3, 10.67, 9.64], "O41": [10.67, 10.12, 1.17], "O42": [1.84, 2.24, 7.94], "O44": [4.6, 4.89, 2.76], "O49": [2.93, 4.61, 5.79], "O51": [2.05, 9.76, 3.05], "O54": [2.39, 6.65, 3.19], "O56": [-0.01, 4.81, 4.27], "O59": [10.81, 1.35, 3.4], "O60": [8.12, 6.32, 7.97], "O64": [1.14, 7.59, 8.87], "O65": [5.93, 6.7, 0.68], "O66": [0.68, 2.28, 0.88], "O68": [2.09, 3.64, 2.8], "O72": [5.27, 5.66, 8.68], "O73": [10.71, 2.55, 5.96], "O77": [9.32, 2.81, 9.94], "O82": [3.01, 1.92, 5.14], "O88": [1.37, 7.72, 0.55], "Zn91": [10.16, 6.95, 8.17], "Zn92": [1.96, 5.13, 4.21], "Zn93": [0.13, 3.2, 2.95], "Zn94": [2.04, 3.87, 0.88], "Zn97": [4.12, 3.04, 6.25], "Zn101": [7.03, 1.41, 2.79], "Zn102": [2.45, 1.07, 9.48], "Zn104": [6.29, 8.51, 2.45], "Pb105": [0.79, 3.96, 8.63]}}, {"charge": "−1", "unpaired_electrons": 0, "carriers": "on or beside the defect", "lowest_of_the_charges_tried_at_fermi_levels": "above 1.69 eV", "formation_energy_in_r2scan_ev": 4.2, "correction_included_in_hse06_ev": -0.03, "bonds_of_the_added_Pb": "O at 2.20, O at 2.21, O at 2.32 Å", "unpaired_electrons_tried_in_either_method": [0, 2], "starts": {"HSE06": 1, "r²SCAN": 32}, "largest_force_ev_per_angstrom": 0.03, "relaxed_positions_of_atoms_that_moved_over_0.15_angstrom": {"Ga2": [9.89, 1.02, 4.95], "Ga3": [9.48, 4.15, 11.22], "Ga8": [7.91, 7.37, -0.02], "Ga9": [10.15, 4.28, 5.8], "Ga11": [-0.19, 6.78, 0.53], "In19": [3.96, 6.7, 1.93], "In20": [1.48, 0.71, 2.02], "In22": [9.8, 1.32, 0.47], "In24": [11.21, 9.27, 10.23], "In25": [0.98, 8.06, 2.8], "In27": [3.89, 5.81, 7.08], "In29": [3.99, 2.91, 3.42], "O30": [9.68, 7.6, 10.23], "O32": [10.76, 5.26, 7.19], "O34": [9.34, 3.87, 2.02], "O38": [3.86, 0.05, 8.41], "O40": [9.33, 10.66, 9.66], "O41": [10.66, 10.1, 1.18], "O42": [1.98, 2.27, 7.81], "O44": [4.59, 4.89, 2.77], "O49": [3.03, 4.63, 5.7], "O51": [2.05, 9.79, 3.06], "O54": [2.37, 6.66, 3.17], "O55": [0.26, 5.07, 0.1], "O56": [-0.01, 4.82, 4.22], "O59": [10.78, 1.34, 3.35], "O64": [1.14, 7.62, 8.86], "O65": [5.86, 6.7, 0.71], "O66": [0.64, 2.28, 0.87], "O68": [2.08, 3.62, 2.77], "O73": [10.74, 2.56, 5.89], "O77": [9.1, 2.78, 10.08], "O82": [3.05, 1.91, 5.08], "O85": [10.09, 7.09, 2.18], "Zn92": [1.96, 5.12, 4.18], "Zn93": [0.1, 3.2, 2.94], "Zn94": [1.98, 3.89, 0.85], "Zn97": [4.12, 3.02, 6.25], "Zn101": [7.01, 1.41, 2.8], "Zn102": [2.45, 1.12, 9.38], "Zn104": [6.25, 8.48, 2.43], "Pb105": [0.73, 3.86, 8.67]}}]}